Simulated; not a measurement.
{"formula": "Ni2TiGa", "space_group": "Fm-3m", "property": "relaxed structure and ground state", "method": {"name": "PBE", "program": "dft", "in_general": "The crystal is relaxed with density functional theory in a plane-wave PAW code, using PBE, a GGA functional, with spin. DFT starts from a learned potential's guess (PET-MAD or PET-OMat) where that lies near the starting structure, and from the starting structure too where the guess goes far. A few collinear magnetic orders are tried wherever a moment survives, and the relaxation keeps the starting symmetry unless such an order lowers it. All this is at 0 K, for perfectly ordered crystals, without zero-point energy, spin–orbit coupling, a Hubbard U or long-range dispersion forces."}, "structure": {"cell": {"a": 5.894}, "sites": [["Ni", "8c", 0.25, 0.25, 0.25], ["Ti", "4a", 0, 0, 0], ["Ga", "4b", 0.5, 0.5, 0.5]], "relaxed_in": "PBE", "starting_structure": "a measured one from the Crystallography Open Database", "before_relaxation": {"space_group": "Fm-3m", "cell": {"a": 5.88}, "sites": [["Ni", "8c", 0.25, 0.25, 0.25], ["Ti", "4a", 0, 0, 0], ["Ga", "4b", 0.5, 0.5, 0.5]]}}, "values": {"volume_Å3_per_atom": 12.8, "density_g_per_cm3": 7.62, "formation_energy_eV_per_atom": -0.54, "band_gap_eV": 0.0, "magnetic_order": "none"}, "measured": ["Measured at an unlisted temperature: a = 5.880 Å (Dopovidi Akademii Nauk Ukrains'koi RSR, page 1329, 1962; COD 1522461). The relaxed volume is 0.7% larger."], "notes_on_the_results": {"notes": ["Relaxed Ni₂TiGa: space group Fm-3m, 4 atoms in the primitive cell, 12.80 Å³ per atom, 7.62 g/cm³", "Neighbours: Ni has 4 Ti at 2.55 Å, 4 Ga at 2.55 Å and 6 Ni at 2.95 Å. Ti has 8 Ni at 2.55 Å and 6 Ga at 2.95 Å. Ga has 8 Ni at 2.55 Å and 6 Ti at 2.95 Å.", "Formation energy: −0.540 eV per atom, from ferromagnetic fcc Ni (space group Fm-3m), hcp Ti (space group P6_3/mmc) and α-Ga (space group Cmce).", "Magnetism: no moments. No lower state came from starting with parallel or opposed spins.", "Band gap (PBE): none, so it is a metal. The density of states at the Fermi level, averaged over about 0.1 eV, is 0.91 per eV per atom."]}, "run_times": {"this_calculation": ["PBE single point, 16 runs: from 3 s (4 atoms, 6×6×6 k-mesh, spin-polarised) to 9 s (8 atoms, 432 k-points, spin-polarised, light settings) on 4 vCPUs, summing to 91 s.", "PBE relaxation, 2 runs (4 atoms): 4 s (9×9×9 k-mesh, 5 steps) and 10 s (16×16×16 k-mesh, 4 steps) on 4 vCPUs.", "PBE single point with band energies (4 atoms, 1,024 k-points, bands at 145 k-points): 5 s on 4 vCPUs (AMD EPYC).", "Together these used 7.3 vCPU-minutes."]}}